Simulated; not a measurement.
{"formula": "Sr3Bi4", "space_group": "Cmcm", "property": "optical response and colour of a metal", "method": {"name": "r²SCAN+rVV10", "program": "dft", "known_error": "In our tests on 21 metals, its reflectance near 633 nm missed the measured one by 4 percentage points in the median, but by 19 to 28 in copper, TiN and AuAl₂, and in an earlier test by 38 in VN."}, "notes": ["The spectrum is that of independent particles, without local fields or spin–orbit coupling. The free electrons' damping isn't calculated, but taken as 0.1 eV. The transitions between bands are smeared by 0.1 eV, and their lifetimes, which would smooth peaks and dips, are left out.", "A reflectance is a flat surface's at normal incidence, and the colour is that of its mirror reflection in daylight. They and ε are means over polarisations. The film is free-standing and has that mean ε, and the sunlight is AM1.5G. The sphere is far smaller than the wavelength, and a value for a range is a mean over photon energy. The dip is the lowest clear local minimum from 390 to 750 nm, and its place is only rough.", "The lowest plasmon is taken as the first energy at which ε₁ rises through zero with an ε₂ under 2, or under 5 if that zero is sharp. The strongest peak of energy loss can lie far higher. Over 8 eV ε₁ often grazes zero, so the plasmon can be many eV wide, and another zero could have counted. Its energy hasn't been tested against measurement."], "caution": "The crystal's structure or ground state is in some doubt; see the notes after the results.", "values": {"unscreened_plasma_energy_of_free_electrons_eV": 1.6, "least_unscreened_plasma_energy_over_polarisations_eV": 1.16, "polarisation_of_plasmon_and_onset": "along a", "lowest_plasmon_eV": 11.65, "interband_onset_eV": null, "reflectance_percent": {"450 nm": 48, "550 nm": 51, "633 nm": 51, "650 nm": 50}, "permittivity_at_633_nm": {"ε1": 1.7, "ε2": 22}, "dip_in_reflectance": {"wavelength_nm": 480, "reflectance_percent": 45}, "interband_ε2": {"0.5 eV": 31, "0.75 eV": 10, "1 eV": 14, "1.25 eV": 18, "1.5 eV": 23, "2 eV": 21, "3 eV": 12, "5 eV": 6.2}, "colour_CIELAB": {"L*": 76, "a*": 1, "b*": 3, "C*": 3}, "sunlight_absorbed_by_an_opaque_piece_percent": 51, "daylight_through_a_10_nm_film_percent": 30, "width_of_hyperbolic_range_eV": 0.18, "absorption_of_a_small_sphere_in_water_um2_per_um3": {"400 to 700 nm": 16, "700 to 1350 nm": 5.0}, "mean_interband_ε2_from_800_to_2500_nm": 17}, "structure": {"cell": {"a": 4.701, "b": 12.425, "c": 17.004}, "sites": [["Sr", "4c", 0, 0.0683, 0.25], ["Sr", "8f", 0, 0.3354, 0.0966], ["Bi", "4a", 0, 0, 0], ["Bi", "4c", 0, 0.7958, 0.25], ["Bi", "8f", 0, 0.3743, 0.6075]], "relaxed_in": "r²SCAN+rVV10", "starting_structure": "a calculated one from the Alexandria database"}, "ground_state": {"method": "r²SCAN+rVV10", "program": "dft", "energy_above_hull_meV_per_atom": 29, "magnetic_order": "none"}, "notes_on_the_results": {"notes": ["The free electrons' plasma energy is 1.60 eV (1.8 along a, 1.2 along b and 1.8 along c). The plasmon is given for light polarised along a, where the crystal conducts best. That polarisation's ε₁ first rises through zero at 0.92 eV, but with an ε₂ of 8.8 that is too damped to count as a plasmon. The lowest zero that is sharp, or has little loss, is the plasmon at 11.65 eV.", "Up to 8 eV, the mean ε₂ of the transitions between bands has a local peak of 23 at 1.6 eV. For light polarised along a, the ε₂ of the transitions between bands is already over 1 at 0.3 eV, the lowest energy that is looked at, so no onset is given. A clear window, in which it stays under 1 just above the plasmon, is looked for only where the plasmon lies under 5 eV.", "At 633 nm, by axis, ε is 6.9 + 8.3i along a, 4.5 + 28i along b and −6.3 + 28i along c. Depending on the polarisation, it reflects 33% along a, 57% along b and 63% along c, a contrast of 30 points.", "The absorption of a small sphere of it in water has no strong, clear peak between 0.5 and 5 eV, but rises to 76 μm² per μm³ by 5 eV. The sphere's plasmon needs ε₁ near −3.5 and a small ε₂.", "From 0.57 eV to 0.75 eV the crystal is hyperbolic: ε₁ is negative for one polarisation and positive for another, and in both larger in size than ε₂. The loss matters least at 0.64 eV, where ε is −23 + 16i along a, 15 + 10i along b and 0.16 + 19i along c. Its lower end is set by the positive ε₁, and just beyond it ε is 13 + 13i along b. Its upper end is set by the negative ε₁, and just beyond it ε is −9.2 + 9.4i along a.", "The remaining notes are on the crystal's structure and ground state.", "Another structure of this formula, one built by analogy with a form of Sr₃As₄, in space group Fdd2, lies 6 meV per atom below the crystal.", "Spin–orbit coupling takes the ground state's density of states at the Fermi level from 0.27 to 0.35 per eV per atom."]}, "run_times": {"this_property": ["r²SCAN+rVV10 single point with independent-particle optics (14 atoms, 180 k-points, 252 bands, k·p interpolation between the k-points): 89 s on 16 vCPUs (AMD EPYC)."]}}